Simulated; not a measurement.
{"formula": "RbNpCl6", "space_group": "P-31c", "property": "magnetic ground state among collinear orders", "method": {"name": "r²SCAN+rVV10", "program": "dft", "known_error": "On compounds of Ce, Yb and the actinides in our tests, it told rightly whether a magnet has a net moment or is an antiferromagnet in 29 of 41, and gave moments to 30 of 43 that have no magnetic order."}, "notes": ["The moments are spins alone, and a site's is that within a sphere whose radius is about 0.4 of its atom's shortest bond.", "The values with spin–orbit coupling rest on a further run, with no atom moved and the spins started along c. All the others leave it out. A small change in an actinide's spin doesn't show that the coupling matters little.", "A partly filled 5f shell has several states in r²SCAN, and a calculation can end in one that is up to 0.1 eV per atom above the lowest, with another gap and another ranking of the magnetic orders.", "The moments on neptunium are the spins alone, without the orbital moment, which opposes the spin and is usually as large or larger. The real moments on neptunium, and their order, may be quite different, or they may vanish.", "r²SCAN puts the filled 5f levels of neptunium too high and the empty ones too low, so the real gap may be much wider than r²SCAN's, as it was by 1.5 to 2 eV in our tests of three dioxides.", "With spin–orbit coupling a gap in r²SCAN+rVV10 is usually too narrow, so it needn't be nearer the real one than the gap without."], "caution": "Some of these results are doubtful; see the notes after them.", "values": {"magnetic_order": "antiferromagnetic", "kind_of_order_is_decided_in_this_method": false, "net_moment_μB_per_formula_unit": 0.0, "site_moments_μB": {"Np": [2.15, -2.15], "Cl": [0.05, -0.05]}, "with_spin_orbit": {"sizes_of_spin_moments_μB": {"Np": 2.0}}, "without_it_on_the_same_k_points": {"sizes_of_spin_moments_μB": {"Np": 2.15}}, "list_of_orders": [{"order": "spins opposed in all of the Np–Np pairs at 6.35 Å and 2/3 at 6.84 Å", "energy_meV_per_magnetic_atom": -0.1}, {"order": "the ground state's order (spins opposed in all of the Np–Np pairs at 6.35 Å and none at 6.84 Å)", "energy_meV_per_magnetic_atom": -0.1}, {"order": "spins opposed in none of the Np–Np pairs at 6.35 Å and 2/3 at 6.84 Å", "energy_meV_per_magnetic_atom": -0.1}, {"order": "spins opposed in half of the Np–Np pairs at 6.35 Å and none at 6.84 Å", "energy_meV_per_magnetic_atom": 0.0}, {"order": "parallel spins", "energy_meV_per_magnetic_atom": 0}]}, "structure": {"cell": {"a": 6.836, "c": 12.707}, "sites": [["Rb", "2c", "1/3", "2/3", 0.25], ["Np", "2b", 0, 0, 0], ["Cl", "12i", 0.0793, 0.3317, 0.6149]], "relaxed_in": "r²SCAN+rVV10", "starting_structure": "a calculated one from the Alexandria database"}, "ground_state": {"method": "r²SCAN+rVV10", "program": "dft", "energy_above_hull_meV_per_atom": 26}, "notes_on_the_results": {"notes": ["By their coarse meshes of k-points, the list's energies can be several meV off.", "The lowest orders that were compared lie within 1 meV per magnetic atom of each other, so in this method the crystal would order only below about 10 K, if at all, unless other pairs of spins couple more strongly.", "The magnetic order is undecided, since the lowest states are too close to rank with confidence. One of them has a net moment of 2.0 μB per formula unit, and the values are for another. Spins are opposed in all of the Np–Np pairs at 6.35 Å and in none at 6.84 Å. The spins form alternating (001) layers, 6.4 Å apart. With its spins parallel, the net moment is 2.00 μB per formula unit, which counts the spin outside the spheres too.", "This is the lowest state found from seven collinear starts. The list's distances and energies, per Np, are from rougher runs with fewer k-points, on the structure relaxed from parallel spins. With the full k-points, and relaxed only where that promised a gain, this state lies 0.1 meV per Np below parallel spins. Relaxing this order promised next to no gain, so its structure is the one to which the parallel start relaxed. The gap depends on the order: in r²SCAN+rVV10 and on the same k-points, another state, with a net moment of 2.0 μB per formula unit, has a gap that is 0.06 eV narrower. In the rougher runs, an opposed order at −0.1 meV per Np has a gap in r²SCAN+rVV10 that is 0.11 eV wider than parallel spins'. The list leaves out further states, from 0.0 up.", "A run with spin–orbit coupling can settle in several states, so it was started both afresh and from the saved density of a run without the coupling. The start from the density gives the values with the coupling, since it ended 184 meV per Np atom below the fresh start, which had a gap of 0.17 eV. These starts can't rule out a still lower state. Each run that read the density was on the DFT code, and its time includes a repeat of the run that saved it."]}}